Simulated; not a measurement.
{"formula": "MnFeSiO4", "space_group": "Pnma", "property": "electric field gradients and quadrupole couplings", "method": {"name": "r²SCAN+U (U = 1.7 eV on Mn and 2.5 eV on Fe)", "program": "dft", "known_error": "In our tests on 74 crystals, none a known magnet or with a U, 83 quadrupole couplings lay typically 10% from the measured ones, but small ones can be far off, and in four salts with nearly degenerate d orbitals Fe's Mössbauer splittings were mostly 1.6 to 3 times too large."}, "notes": ["The gradients are for atoms at rest. Vzz is the tensor's principal value of largest size. A coupling is the size of eQVzz/h, for the isotope's tabulated quadrupole moment Q (Stone, IAEA, INDC(NDS)-0833, 2021). A site's number counts its element's sites in the structure's order.", "The gradients are those of the magnetic state, whose order, uneven filling of the orbitals or slight distortion can give a site a gradient or an asymmetry that the structure's symmetry forbids. Where it makes a site's atoms differ, the largest is given. An NQR line leaves out the hyperfine field of that order, which would split it.", "The remaining notes are on the crystal's structure and ground state.", "In our tests on oxides, the gap in r²SCAN with a U missed measured ones by 0.5 eV on average, and was about as often too wide as too narrow.", "r²SCAN+U can choose the wrong magnetic order, or give one to a crystal that really has none."], "caution": "The crystal's structure or ground state is in some doubt; see the notes after the results.", "structure": {"cell": {"a": 10.641, "b": 6.154, "c": 4.861}, "sites": [["Mn", "4c", 0.2202, 0.25, 0.4914], ["Fe", "4a", 0, 0, 0], ["Si", "4c", 0.4062, 0.25, 0.9271], ["O", "4c", 0.0478, 0.25, 0.7141], ["O", "4c", 0.4111, 0.25, 0.2622], ["O", "8d", 0.1617, 0.5383, 0.2879]], "relaxed_in": "r²SCAN+U (U = 1.7 eV on Mn and 2.5 eV on Fe)", "starting_structure": "a calculated one from the Open Quantum Materials Database"}, "values": {"sites": {"Mn": {"Vzz_1e21_V_per_m2": 3.07, "asymmetry": 0.77, "Vzz_axis": "at 60° to its shortest bond (to O)", "isotope": "55Mn", "quadrupole_coupling_size_MHz": 24.5, "highest_NQR_line_MHz": 6.72}, "Fe": {"Vzz_1e21_V_per_m2": 19.1, "asymmetry": 0.25}, "Si": {"Vzz_1e21_V_per_m2": 1.36, "asymmetry": 0.79}, "O1": {"Vzz_1e21_V_per_m2": 2.74, "asymmetry": 0.57, "isotope": "17O", "quadrupole_coupling_size_MHz": 1.7, "highest_NQR_line_MHz": 0.483}, "O2": {"Vzz_1e21_V_per_m2": 4.54, "asymmetry": 0.09, "isotope": "17O", "quadrupole_coupling_size_MHz": 2.81, "highest_NQR_line_MHz": 0.841}, "O3": {"Vzz_1e21_V_per_m2": 3.29, "asymmetry": 0.33, "isotope": "17O", "quadrupole_coupling_size_MHz": 2.04, "highest_NQR_line_MHz": 0.598}}}, "ground_state": {"method": "r²SCAN+U", "program": "dft", "energy_above_hull_meV_per_atom": 0, "magnetic_order": "antiferromagnetic"}, "notes_on_the_results": {"notes": ["By Löwdin's projections, Mn's d orbitals hold 5.21 electrons, and dxy + dx²−y² − (dxz + dyz)/2 − dz² is +0.02, with z along the axis of Vzz. These counts move charge from anions to cations, so they compare only between sites with like neighbours, and to about 0.03 electron. A positive imbalance makes Vzz more positive, but uneven p orbitals, which aren't counted, often outweigh it.", "The remaining notes are on the crystal's structure and ground state.", "The electrons with a U may settle in several states, and this is the lowest that a search found in this cell."]}, "run_times": {"this_property": ["r²SCAN+U single point with electric field gradients (28 atoms, 120 k-points, spin-polarised): 67 s on 16 vCPUs (Intel Xeon).", "r²SCAN+U single point (28 atoms, 120 k-points, spin-polarised): 76 s on 16 vCPUs (Intel Xeon).", "Together these used 38 vCPU-minutes."]}}